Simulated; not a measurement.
{"formula": "HfCu4Be", "space_group": "R3m", "property": "orbital make-up of the electronic states", "method": {"name": "r²SCAN, with Löwdin's projections of the states", "program": "our DFT code", "known_error": "In our tests on 61 crystals, our DFT code and VASP agreed within 0.05 eV on a centre and 1 point on a share nine times in ten, but another choice of orbitals often changes a share by 10 to 60% of itself, and typically moves a centre by 0.1 eV, or by 0.3 for an early metal's d and 0.7 for a metal's p."}, "notes": ["Our DFT code projects the states on free atoms' orbitals, made orthogonal by Löwdin's method, and our own script averages over energy, so counts and shares are approximate.", "A shell's centre is the mean energy of the middle 80% of its filled states, over all its element's atoms, and its marks are the means around their 10% and 90% points. Its count includes its share of the bonds, so a formally empty shell has one too.", "Energies are from the Fermi level, and states are counted down to −12 eV, or −17 for Hf 5d. A shell may have gaps between its marks, so its centre is a mean and needn't be a level. Weight in a distant band can pull a mark far out, and the centre too.", "Densities of states are of both spins, and are converged to about 5%, except beside narrow peaks and in dips. Those at the Fermi level are averaged over about 0.1 eV, so beside a steep edge they take in its tail.", "These states are calculated without spin–orbit coupling, which would split Hf 5d."], "caution": "Some of these results are doubtful; see the notes after them.", "structure": {"cell": {"a": 4.792, "c": 11.221}, "sites": [["Hf", "3a", 0, 0, 0], ["Cu", "3a", 0, 0, 0.2524], ["Cu", "9b", 0.1655, 0.8345, 0.4568], ["Be", "3a", 0, 0, 0.6219]], "relaxed_in": "r²SCAN", "starting_structure": "a calculated one, made by putting other elements into a structure from the Materials Project or the Crystallography Open Database and relaxing it with the learned potential PET-OMat"}, "values": {"filled_shells": {"Hf 5d": {"electrons_per_atom": 3.2, "centre_eV": -3.16, "lower_mark_eV": -6.0, "upper_mark_eV": -0.7}, "Cu 3d": {"electrons_per_atom": 9.7, "centre_eV": -3.75, "lower_mark_eV": -5.1, "upper_mark_eV": -2.6}}, "states_at_the_fermi_level_per_eV_per_atom": 0.068, "mean_states_per_eV_per_atom_in_ranges_from_the_fermi_level": {"−1.5 to 0 eV": 0.38, "−0.3 to 0 eV": 0.097, "0 to 0.3 eV": 0.11, "0 to 1.5 eV": 0.42}, "shares_at_the_fermi_level_percent": {"Hf 5d": 34, "Cu 3d": 18, "the rest": 47}, "states_at_the_fermi_level_per_eV_per_atom_of_its_element": {"Hf 5d": 0.14, "Cu 3d": 0.019}}, "ground_state": {"method": "r²SCAN", "program": "our DFT code", "energy_above_hull_meV_per_atom": 0, "magnetic_order": "none"}, "notes_on_the_results": {"notes": ["Within 1.5 eV of the Fermi level the density of states, per eV and atom and averaged over about 0.1 eV, is highest (0.72) at +0.90 eV. It stays above half of that from +0.48 to +1.48 eV. Within 1.5 eV of the Fermi level it is lowest (0.064) at +0.05 eV.", "The rest of the states lies in shells that aren't named, such as most elements' outer s, or in no orbital, as between the atoms. At the Fermi level it is so large that the named shells are a poor description. Most metals' empty p shells aren't projected on, so their neighbours' counts and shares take in part of that weight."]}, "run_times": {"this_property": ["Our DFT code, r²SCAN single point with density of states (6 atoms, 9×9×9 k-mesh, 17×17×17 k-mesh for the density of states): 26 s on 16 vCPUs (Intel Xeon)."]}}